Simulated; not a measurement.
{"formula": "Li2O", "space_group": "Fm-3m", "property": "band gap under pressure", "method": {"name": "r²SCAN, from cells of slightly less and more volume with the shape and atoms relaxed, at 0 K", "program": "dft", "known_error": "In our tests of r²SCAN on nine mostly stiff crystals without moments, the gap's dE/d ln V was on average 1.0 eV from the measured one and its dE/dP 7 meV per GPa, though a soft crystal's error per GPa can be many times that."}, "notes": ["The remaining notes are on the crystal's structure and ground state.", "The gap in r²SCAN is typically 20 to 30% too narrow, by our tests."], "values": {"gap_slope_with_pressure_meV_per_GPa": 24.6, "gap_slope_with_log_volume_eV": -2.14, "least_direct_gap_slope_with_log_volume_eV": -7.94, "hydrostatic_bulk_modulus_GPa": 87.2}, "measured": ["The measured bulk modulus is 82 GPa, at 300 K, from the elastic constants (quoted by Gupta et al., arXiv:1112.6100, 2011).", "Crystals usually soften as they warm, so a modulus that is measured at room temperature tends to lie below the true one at 0 K.", "Measured: bulk modulus 75 GPa (antifluorite (alpha), powder XRD under pressure).", "Measured: bulk modulus 89 GPa (room temperature or extrapolated to static limit).", "Measured: bulk modulus 90 GPa (anti-fluorite)."], "structure": {"cell": {"a": 4.573}, "sites": [["Li", "8c", 0.25, 0.25, 0.25], ["O", "4a", 0, 0, 0]], "relaxed_in": "r²SCAN", "starting_structure": "a measured one from the Crystallography Open Database"}, "ground_state": {"method": "r²SCAN", "program": "dft", "energy_above_hull_meV_per_atom": 0, "band_gap_eV": 5.77, "magnetic_order": "none"}, "notes_on_the_results": {"notes": ["With 2% less and more volume (steps of 0.02 in ln V), and the shape and atoms relaxed, the pressure changes by +1.81 and −1.68 GPa, which is a bulk modulus of 87.2 GPa.", "The r²SCAN gap changes by +43 meV when squeezed and by −43 meV when stretched, so dE/d ln V is −2.14 eV and dE/dP is 24.6 meV per GPa.", "The least direct gap changes by +160 meV when squeezed and by −157 meV when stretched, so its dE/d ln V is −7.94 eV and its dE/dP is 91.1 meV per GPa."]}, "run_times": {"this_property": ["r²SCAN relaxation in a fixed cell, 3 runs (3 atoms, 12×12×12 k-mesh, 1 step): 2 to 4 s each on 4 vCPUs (Intel Xeon), summing to 10 s.", "r²SCAN single point with band energies, 3 runs (3 atoms, 7×7×7 k-mesh, bands at 47 k-points): 1 s each on 4 vCPUs (AMD EPYC), summing to 3 s.", "Together these used 52 vCPU-seconds."]}}